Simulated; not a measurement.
{"material": "amorphous Sn₆₉Al₃₁ oxide", "family": "amorphous oxide semiconductors", "design": {"base": "Sn", "second": "Al", "second_percent": 31, "third": null, "third_percent": 0, "fourth": null, "fourth_percent": 0}, "nominal_atomic_percent": {"Al": 10.9, "O": 64.85, "Sn": 24.25}, "method": "One cell of this glass, which learned potentials quenched from the melt and DFT then relaxed. One cell's values scatter about the glass's. Springs kept the hot anions from pairing. So fast a quench leaves more disorder than a real glass has, and the composition may really crystallise or unmix. VASP then calculated the cells in r²SCAN+rVV10 at one k-point, without spin. A cell counts as relaxed if no force is over 0.15 eV/Å. A learned potential proposes how the ions follow a strain or a field, and directions in which it slides are pinned. That can leave one cell's modulus a fifth too high. The moduli are Voigt's averages, an upper bound. Neighbours are counted within 1.32 times the cation's usual distance to its three nearest anions, and their means are over the cations. The mean bond length averages each kind of bond's median. The formation energy is from the elements' crystals and molecules, whose runs had their own cutoff and k-meshes, with no correction. The electrons' responses are plain r²SCAN's. The spectrum is of independent electrons on a finer mesh, with the empty bands raised by HSE06's shift. Tauc's line is fitted where α is 30,000 to 200,000 per cm, and no gap is given where it ends well below the cells' lowest transitions. The index is at 633 nm, from ε∞ in a finite field, with that spectrum's dispersion.", "check_against_measurements": {"summary": "Against measurements on dense films and bulk glasses of oxides and oxynitrides, this method's mean error, and its root-mean-square error in a change, were: density 1% low and 5% (45 cases); Young's modulus 18% low and 21% (29 cases); index 1% high and 3% (34 cases); dielectric constant κ 3% low and 37% (76 cases); Tauc gap 13% low and 23% (31 cases, and 1 with no value). Over amorphous materials of all sorts, they were 1% high and 2% for 50 bond lengths, and 1% high and 13% for 53 coordination numbers. No formation energy or thermal conductivity was compared.", "properties": {"density": {"bar": "met", "least_change_taken_as_resolved": "12%"}, "Young's modulus": {"bar": "missed, with an error in a change of 21% (23% among films), against a bar of 11% and 64% for predicting no change", "least_change_taken_as_resolved": "26%"}, "refractive index": {"bar": "missed, with an error in a change of 4.1% among films, against a bar of 3.5% and 19% for predicting no change", "least_change_taken_as_resolved": "7%"}, "dielectric constant κ": {"bar": "missed, with an error in a change of 37% (45% among films), against a bar of 15% and 90% for predicting no change", "least_change_taken_as_resolved": "57%"}, "mean bond length": {"bar": "missed, with an error in a change of 2.7% among films, against a bar of 2% and 22% for predicting no change", "least_change_taken_as_resolved": "4%"}, "mean coordination number": {"bar": "missed, with an error in a change of 13% (15% among films), against a bar of 10% and 69% for predicting no change", "least_change_taken_as_resolved": "17%"}}}, "atoms_in_the_cell": {"Al": 10, "O": 63, "Sn": 24}, "density_g_per_cm3": 5.917, "youngs_modulus_gpa": 143.66, "mean_coordination": 5.471, "mean_bond_length_angstrom": 2.005, "formation_energy_ev_per_atom": -2.105, "bulk_modulus_gpa": 123.77, "shear_modulus_gpa": 54.977, "failures": [], "structure_from_the_learned_potential": {"cubic_cell_side_angstrom": 10.51, "positions_angstrom": {"Al": [[8.573, 2.421, 10.119], [8.314, 8.43, 6.673], [3.917, 1.294, 5.029], [4.812, 1.249, 8.045], [3.774, 6.612, 3.041], [3.39, 3.543, 9.282], [5.949, 7.759, 1.382], [0.85, 5.58, 2.522], [10.394, 4.94, 10.29], [0.656, 5.69, 5.735]], "O": [[4.323, 10.405, 2.139], [10.123, 4.215, 5.051], [6.981, 4.314, 3.624], [7.701, 4.979, 6.481], [0.623, 6.399, 4.039], [8.158, 3.522, 8.64], [7.174, 8.109, 5.285], [9.13, 9.415, 3.1], [9.329, 0.891, 0.693], [0.689, 8.392, 9.739], [2.003, 4.414, 5.624], [8.601, 10.159, 6.033], [7.264, 6.576, 1.137], [6.142, 2.385, 7.496], [8.374, 6.371, 3.526], [6.463, 9.0, 2.526], [10.307, 3.16, 10.458], [1.004, 10.304, 1.781], [3.482, 4.529, 0.275], [10.001, 2.045, 7.517], [7.81, 3.409, 0.895], [1.348, 5.817, 9.703], [9.979, 5.46, 1.466], [7.042, 7.895, 7.857], [4.121, 10.356, 9.172], [5.032, 2.838, 5.16], [8.496, 8.829, 0.254], [9.405, 7.166, 5.968], [5.557, 0.496, 4.687], [4.613, 2.267, 9.573], [2.923, 2.349, 3.922], [5.218, 2.594, 2.232], [3.845, 4.958, 3.665], [6.181, 5.72, 9.279], [2.969, 10.353, 4.548], [3.003, 8.032, 3.818], [0.774, 1.339, 5.492], [2.239, 6.368, 1.949], [8.112, 2.26, 5.551], [1.941, 2.915, 8.637], [2.876, 8.618, 0.739], [4.361, 8.666, 6.267], [0.508, 9.24, 4.721], [10.437, 1.863, 3.093], [9.286, 6.122, 9.454], [4.193, 4.223, 7.822], [6.023, 10.451, 7.576], [7.894, 1.058, 3.247], [2.72, 2.037, 1.039], [3.483, 1.426, 6.797], [5.381, 5.667, 6.169], [8.397, 0.834, 8.999], [1.538, 7.136, 6.588], [4.579, 6.734, 1.46], [0.976, 0.542, 9.613], [1.778, 9.876, 7.465], [5.382, 7.072, 3.825], [5.929, 8.334, 10.194], [9.461, 8.64, 8.045], [0.064, 5.208, 7.374], [6.673, 0.773, 0.474], [3.446, 7.686, 8.87], [1.404, 3.928, 2.562]], "Sn": [[4.793, 1.185, 0.753], [2.604, 9.604, 2.578], [2.359, 9.452, 9.487], [7.56, 7.123, 9.698], [9.683, 7.799, 4.111], [9.673, 0.452, 4.413], [7.844, 10.241, 1.682], [8.037, 4.974, 2.0], [6.567, 2.336, 3.964], [0.273, 7.027, 8.281], [6.886, 6.05, 4.895], [6.307, 4.379, 7.907], [3.058, 6.579, 0.113], [1.415, 1.43, 7.505], [0.697, 1.658, 1.108], [9.251, 3.752, 6.855], [5.557, 9.006, 4.483], [3.427, 3.555, 2.249], [2.308, 8.853, 5.748], [5.2, 8.686, 8.261], [7.695, 1.088, 7.168], [9.721, 9.917, 9.63], [3.95, 4.403, 5.746], [1.063, 2.972, 4.356]]}}, "structure_relaxed_by_dft": {"cubic_cell_side_angstrom": 10.502, "positions_angstrom": {"Al": [[8.561, 2.412, 10.121], [8.312, 8.432, 6.663], [3.921, 1.301, 5.031], [4.808, 1.247, 8.041], [3.764, 6.601, 3.039], [3.385, 3.544, 9.274], [5.941, 7.757, 1.387], [0.845, 5.572, 2.51], [10.382, 4.933, 10.27], [0.661, 5.68, 5.725]], "O": [[4.313, 10.383, 2.132], [10.114, 4.208, 5.043], [6.954, 4.316, 3.621], [7.675, 4.978, 6.482], [0.617, 6.386, 4.031], [8.155, 3.523, 8.648], [7.171, 8.112, 5.28], [9.131, 9.4, 3.082], [9.319, 0.892, 0.692], [0.687, 8.378, 9.736], [2.006, 4.41, 5.615], [8.6, 10.155, 6.013], [7.255, 6.575, 1.14], [6.136, 2.382, 7.5], [8.366, 6.366, 3.53], [6.46, 8.999, 2.527], [10.297, 3.154, 10.446], [0.991, 10.305, 1.805], [3.477, 4.516, 0.281], [9.99, 2.041, 7.49], [7.798, 3.41, 0.902], [1.349, 5.807, 9.691], [9.966, 5.447, 1.456], [7.047, 7.896, 7.851], [4.115, 10.349, 9.159], [5.02, 2.848, 5.159], [8.493, 8.817, 0.249], [9.401, 7.164, 5.965], [5.565, 0.512, 4.697], [4.605, 2.268, 9.565], [2.917, 2.331, 3.914], [5.215, 2.582, 2.235], [3.843, 4.953, 3.661], [6.183, 5.72, 9.287], [3.011, 10.324, 4.545], [2.967, 7.998, 3.82], [0.794, 1.319, 5.485], [2.232, 6.362, 1.94], [8.088, 2.28, 5.553], [1.937, 2.919, 8.619], [2.859, 8.611, 0.738], [4.363, 8.646, 6.271], [0.523, 9.227, 4.708], [10.425, 1.868, 3.092], [9.281, 6.121, 9.437], [4.196, 4.236, 7.827], [6.024, 10.442, 7.573], [7.897, 1.059, 3.25], [2.717, 2.024, 1.04], [3.48, 1.423, 6.795], [5.353, 5.709, 6.162], [8.401, 0.832, 8.987], [1.544, 7.119, 6.576], [4.571, 6.73, 1.457], [0.983, 0.539, 9.605], [1.78, 9.859, 7.458], [5.37, 7.082, 3.814], [5.921, 8.338, 10.189], [9.465, 8.644, 8.026], [0.059, 5.204, 7.361], [6.665, 0.775, 0.464], [3.448, 7.675, 8.861], [1.404, 3.922, 2.558]], "Sn": [[4.784, 1.181, 0.753], [2.594, 9.583, 2.582], [2.359, 9.438, 9.477], [7.562, 7.129, 9.693], [9.677, 7.791, 4.104], [9.686, 0.438, 4.399], [7.836, 10.239, 1.679], [8.021, 4.975, 2.004], [6.57, 2.338, 3.975], [0.275, 7.022, 8.265], [6.87, 6.052, 4.894], [6.306, 4.369, 7.926], [3.059, 6.568, 0.107], [1.408, 1.423, 7.504], [0.696, 1.665, 1.109], [9.234, 3.756, 6.848], [5.552, 9.013, 4.484], [3.429, 3.546, 2.247], [2.318, 8.835, 5.745], [5.2, 8.678, 8.256], [7.691, 1.09, 7.159], [9.717, 9.906, 9.62], [3.952, 4.416, 5.751], [1.065, 2.966, 4.358]]}}, "run_times": ["melt and quench on the learned potential PET-MAD-S 1.6 (with VASP's single points, to correct its pressure), 6 runs (97 to 102 atoms): 2,251 to 4,999 s each on 16 vCPUs (AMD EPYC).", "r²SCAN+rVV10 relaxation in VASP, 6 runs (97 to 102 atoms): 300 to 954 s each on 16 vCPUs (AMD EPYC, Intel Xeon).", "r²SCAN response to a field in VASP, 4 runs (97 to 102 atoms): 1,038 to 2,095 s each on 16 vCPUs (AMD EPYC, Intel Xeon).", "r²SCAN+rVV10 force constants in VASP, 4 runs (97 to 102 atoms): 511 to 696 s each on 16 vCPUs (AMD EPYC, Intel Xeon).", "r²SCAN+rVV10 elastic constants in VASP, 6 runs (97 to 102 atoms): 827 to 1,755 s each on 16 vCPUs (AMD EPYC, Intel Xeon).", "HSE06 levels in VASP, 4 runs (97 to 102 atoms): 192 to 371 s each on 16 vCPUs (AMD EPYC, Intel Xeon).", "r²SCAN optical spectrum in VASP, 4 runs (97 to 102 atoms): 1,087 to 1,959 s each on 16 vCPUs (AMD EPYC)."]}